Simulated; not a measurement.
{"formula": "Sr6Bi2SbP", "space_group": "P2_1/c", "property": "refractive index and optical absorption", "method": {"name": "r²SCAN+rVV10 by independent particles, moved to HSE06's gap, without excitons, local fields, phonons or spin–orbit coupling", "program": "dft", "known_error": "In our tests on 54 crystals with direct gaps over 1.2 eV, it missed the refractive index measured below the gap by 3% on average, while Abbe numbers were about a quarter too high, and absorption near the edge was often only half the measured."}, "notes": ["If p, d or f levels of Bi and Sb form a band edge, spin–orbit coupling mixes them, which can shrink the spread between polarisations.", "The onsets share the error of HSE06's gap. In our tests on 56 compounds of Tl, Pb or Bi, HSE06 without spin–orbit coupling missed the measured gap by 0.5 eV on average, and was usually too wide.", "The remaining notes are on the crystal's structure and ground state.", "Without spin–orbit coupling, the gap in r²SCAN+rVV10 of a compound of Pb, Bi or Po can be far wider than the real one, as it is in PbTe and Bi₂Te₃.", "With spin–orbit coupling a gap in r²SCAN+rVV10 is usually too narrow, so it needn't be nearer the real one than the gap without."], "caution": "Some of these results are doubtful; see the notes after them.", "structure": {"cell": {"a": 8.026, "b": 8.592, "c": 13.94, "beta": 124.91}, "sites": [["Sr", "4e", 0.1341, 0.182, 0.438], ["Sr", "4e", 0.2558, 0.7004, 0.4325], ["Sr", "4e", 0.3921, 0.0618, 0.2594], ["Bi", "4e", 0.2242, 0.0768, 0.7485], ["Sb", "2a", 0, 0, 0], ["P", "2d", 0.5, 0, 0.5]], "relaxed_in": "r²SCAN+rVV10", "starting_structure": "a calculated one from the Alexandria database"}, "values": {"refractive_index_at_long_wavelengths": 2.92, "electronic_permittivity": 8.51, "refractive_index_at_589_nm": 3.75, "refractive_index_at_589_nm_by_polarisation": {"along a": 3.6, "along b": 3.78, "perpendicular to the ab plane": 3.88}, "birefringence_at_long_wavelengths": 0.076, "birefringence_at_589_nm": 0.274, "abbe_number": null, "onset_of_direct_absorption_at_1_per_μm_eV": 1.23, "onset_above_band_gap_eV": 0.18, "onset_of_direct_absorption_at_10_per_μm_eV": 1.9, "direct_absorption_at_589_nm_per_μm": 18, "efficiency_of_an_ideal_solar_cell_0.5_μm_thick_by_direct_absorption_percent": 27.4}, "ground_state": {"method": "r²SCAN+rVV10", "program": "dft", "energy_above_hull_meV_per_atom": 45, "magnetic_order": "none"}, "notes_on_the_results": {"notes": ["Every transition is moved up by 0.10 eV, which makes the least direct gap 1.05 eV, as in HSE06. That is also its band gap.", "The transition across r²SCAN+rVV10's least direct gap, at Γ, is allowed: its Kane energy 2|p|²/m is 1.45 eV, as a mean over polarisations. Another strong transition lies only 0.10 eV higher, and isn't counted.", "Some polarisation reaches 1 per μm at 1.11 eV, and at 1.33 eV all of them do, a spread of 0.22 eV. The first polarisation lies at 12° from c and the last perpendicular to the bc plane, 77° apart.", "Up to 8 eV, the mean ε₂, smoothed by 0.1 eV, has a peak of 12 at 2.8 eV.", "Light of 589 nm lies above the direct gap, so the index there is the real part of a complex one, which we haven't tested and which can change fast with the wavelength. The mean index doesn't rise from 656 nm to 486, where it is 3.83 and 3.49, so it has no Abbe number.", "Sunlight (AM1.5G) offers 45.8 mA/cm² above the band gap of 1.05 eV, of which a film 500 nm thick on a mirror, with no reflection at its front, absorbs 39.6. With only the radiative loss of a perfect absorber with that gap, a film's efficiency would be 27.4%.", "Spin–orbit coupling, which is left out, narrows the least direct gap by 0.26 eV, and may move the onsets by as much."]}, "run_times": {"this_property": ["HSE06 single point with band energies (20 atoms, 18 k-points, bands at 7 k-points): 33 s on 32 vCPUs (AMD EPYC).", "r²SCAN+rVV10 single point with independent-particle optics (20 atoms, 48 k-points, 24-point k-mesh for the optics, 302 bands, k·p interpolation between the k-points): 74 s on 16 vCPUs (AMD EPYC).", "r²SCAN+rVV10 single point with independent-particle optics (20 atoms, 48 k-points, 1 k-point for the optics, 95 empty bands): 40 s on 16 vCPUs (AMD EPYC).", "Together these used 48 vCPU-minutes."]}}